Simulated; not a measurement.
{"formula": "Cs2TiGe3O9", "space_group": "P6_3/m", "property": "large polarons", "method": {"name": "r²SCAN, by Fröhlich's model and Feynman's solution of it, from the band masses, the Born charges and the vibrations at Γ", "program": "dft", "known_error": "In our tests on six simple semiconductors and halides, the electrons' coupling lay within 20% of the value that follows from measurements in five (listed by Devreese, arXiv:cond-mat/0004497) and was half of it in CuCl (whose measured phonon we took from memory), and holes, edges of d or f bands and compounds of Pb, Bi or Po weren't tested."}, "notes": ["Masses are in electron masses, at the polar phonons' energy from each band edge, and α is the Fröhlich coupling. The model leaves out short-range forces, which can trap a carrier whatever its α.", "The remaining notes are on the crystal's structure and ground state.", "In a wide-gap oxide of Ti, V, Nb, Ta, Mo or W, the gap in r²SCAN is typically 0 to 15% below the measured edge of absorption, by our tests."], "structure": {"cell": {"a": 7.219, "c": 10.425}, "sites": [["Cs", "4f", "1/3", "2/3", 0.0573], ["Ti", "2b", 0, 0, 0], ["Ge", "6h", 0.3694, 0.1398, 0.25], ["O", "6h", 0.4948, 0.4226, 0.25], ["O", "12i", 0.0339, 0.7962, 0.6077]], "relaxed_in": "r²SCAN", "starting_structure": "a measured one from the Crystallography Open Database"}, "values": {"electron_frohlich_coupling": 4.42, "electron_polaron_binding_meV": 294, "electron_polaron_mass_m_e": null, "hole_frohlich_coupling": null, "hole_polaron_binding_meV": null, "hole_polaron_mass_m_e": null, "mean_longitudinal_polar_phonon_meV": 63}, "ground_state": {"method": "r²SCAN", "program": "dft", "energy_above_hull_meV_per_atom": 0, "magnetic_order": "none"}, "notes_on_the_results": {"notes": ["ε∞ is 3.48 and ε₀ is 11.8, and 1/ε∞ − 1/ε₀, as a mean over directions, is 0.203. The longitudinal polar modes that screen most lie between 35 and 110 meV. One mean stands for them only roughly.", "Electrons, at Γ: the conductivity mass is 1.8, and α uses ⟨√m⟩² = 2.0. Summed over the polar modes, α is 4.42, and with a mean phonon of 62 meV the length √(ħ/2mω) is 5.6 Å. The polaron is bound by 294 meV, and its mass is 7.8. With the band's anisotropy, the coupling adds to the polaron's mass, to first order, as α = 6.00 would in a round band. By direction and band, the masses run from about 0.61 to 5.5 or more, so one mass stands for them only roughly. The polaron's mass counts as no value, since at so strong a coupling it rises steeply with any error in α, and the carrier may trap itself. Another valley at M, 0.06 eV further from the gap, is left out.", "Holes, at M: the conductivity mass is 4.7, and α uses ⟨√m⟩² = 5.8. Summed over the polar modes, α is 7.59, and with a mean phonon of 62 meV the length √(ħ/2mω) is 3.3 Å. The polaron is bound by 562 meV, and its mass is 270. With the band's anisotropy, the coupling adds to the polaron's mass, to first order, as α = 11.01 would in a round band. By direction and band, the masses run from about 1.9 to 48 or more, so one mass stands for them only roughly. The polaron's binding and mass are unsure, since so strongly coupled a carrier may well trap itself and hop, which a large polaron's model doesn't describe. None of these numbers for the holes counts as a value, since in some directions their band turns back short of the energy at which its mass is fitted, so that the fitted masses jump from one direction to the next.", "Each band within 0.12 eV of an edge is calculated out to 0.4 Å⁻¹ from it, and interpolated smoothly between the calculated directions. The conductivity mass is from the carriers' mean squared speed in those bands, by Boltzmann's weights. Their kT is set to two fifths of the phonons' energy, so that a parabolic band's current would be carried at that energy.", "For the coupling and the range of masses, a band is taken as a parabola in each direction, which understates α and the polaron's mass where it flattens further out. Where it doesn't reach the phonons' energy, the parabola is fitted where it comes nearest to that, and is rough. In the coupling, a split-off band counts by its Boltzmann factor at 300 K, or is left out if it's over 0.04 eV away and flat in some direction. A polaron's mass is the conductivity mass times the factor that Feynman's whole solution gives for the ellipsoid that best fits its band."]}, "run_times": {"this_property": ["r²SCAN DFPT Γ-point phonons, permittivity and Born charges with their ground state (30 atoms, 48 k-points, further k-points of its own for the field's response): 90 s on 16 vCPUs (AMD EPYC).", "r²SCAN single point with band energies, 4 runs (30 atoms, 48 k-points): from 8 s (bands at 7 k-points) to 23 s (bands at 91 k-points) on 16 vCPUs (AMD EPYC), summing to 53 s.", "Together these used 38 vCPU-minutes."]}}